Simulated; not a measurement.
{"material": "amorphous Hf₇₆La₁₆Si₈ oxynitride with 44% N", "nominal_atomic_percent": {"Hf": 29.53, "La": 6.22, "N": 26.9, "O": 34.24, "Si": 3.11}, "how_its_cells_were_made": "The learned potential PET-MAD-S 1.6 cooled 6 melts of about 100 atoms (starting temperature 4300 to 4500 K) at 94 to 99 K/ps, with its pressure corrected to DFT's, to 45% of their starting temperature, and then to 300 K in a few ps. VASP, in r²SCAN+rVV10 without spin, then relaxed each glass's atoms and volume at 0 K. Springs kept the hot anions from pairing. So fast a quench leaves more disorder than a real glass has, and the composition may really crystallise or unmix.", "cell": "Number 5 of 6. One cell's values scatter about the glass's.", "atoms_in_the_cell": {"Hf": 30, "La": 6, "N": 28, "O": 35, "Si": 4}, "structure": {"method": "A learned potential's quench, last relaxed in r²SCAN+rVV10 by our DFT code.", "cubic_cell_side_angstrom": 11.19, "positions_angstrom": {"Hf": [[5.66, 10.88, 9.64], [6.82, 5.4, 9.18], [5.51, 4.61, 1.01], [9.47, 8.15, 8.31], [3.45, 4.22, 3.78], [10.39, 8.09, 2.09], [8.6, 2.25, 2.29], [1.14, 6.89, 8.02], [7.59, 9.74, 2.76], [1.59, 9.87, 5.0], [6.32, 8.13, 7.82], [1.63, 3.84, 8.74], [3.75, 7.19, 10.04], [9.33, 8.42, 5.16], [8.57, 0.1, 8.34], [1.54, 6.9, 4.46], [9.91, 3.18, 7.81], [9.56, 0.84, 5.0], [1.89, 9.45, 10.88], [7.75, 6.24, 2.32], [4.18, 5.25, 6.79], [0.51, 0.18, 8.55], [10.98, 2.21, 0.03], [7.43, 8.06, 10.89], [0.94, 1.77, 3.13], [3.26, 9.07, 7.36], [2.54, 4.47, 0.74], [7.58, 2.81, 10.53], [4.37, 2.54, 9.42], [8.82, 11.06, 0.16]], "La": [[5.94, 10.6, 5.57], [6.85, 3.08, 5.87], [9.87, 5.49, 10.67], [4.37, 7.76, 2.3], [5.25, 1.13, 2.14], [3.03, 1.56, 6.22]], "N": [[8.34, 3.91, 8.9], [11.07, 5.23, 4.32], [8.63, 7.67, 3.5], [3.99, 5.95, 0.47], [9.35, 4.29, 6.0], [0.45, 0.26, 4.51], [2.45, 2.81, 10.51], [9.23, 3.14, 0.48], [7.63, 0.46, 1.85], [3.96, 3.52, 1.88], [6.93, 10.1, 7.97], [8.5, 10.27, 4.62], [1.65, 0.21, 10.26], [9.01, 1.51, 6.88], [10.09, 0.86, 9.78], [10.59, 7.11, 6.53], [1.98, 8.53, 9.13], [2.15, 5.67, 2.77], [4.37, 0.92, 10.95], [0.47, 4.82, 7.34], [5.73, 3.82, 10.14], [8.22, 6.91, 9.22], [7.4, 0.92, 9.91], [0.73, 3.61, 1.66], [5.77, 7.23, 9.73], [2.31, 2.7, 4.28], [3.51, 3.63, 7.82], [10.24, 2.53, 3.79]], "O": [[10.3, 0.99, 1.49], [6.63, 9.89, 11.11], [0.83, 2.0, 7.8], [5.65, 10.07, 3.23], [0.02, 8.46, 4.08], [10.88, 7.18, 9.31], [7.84, 1.86, 4.3], [3.5, 10.39, 5.52], [5.83, 5.73, 2.72], [8.05, 8.03, 6.67], [1.8, 8.08, 6.25], [5.2, 1.49, 5.19], [4.95, 4.25, 5.18], [10.99, 3.59, 9.65], [3.61, 8.69, 0.3], [6.08, 5.66, 7.34], [5.01, 8.41, 6.38], [0.65, 8.71, 0.96], [6.69, 7.99, 1.69], [2.87, 5.72, 5.34], [8.99, 7.23, 0.82], [2.23, 1.02, 1.58], [1.74, 10.58, 7.1], [2.57, 8.46, 3.73], [9.23, 9.6, 1.5], [3.4, 6.81, 7.91], [4.89, 1.09, 8.16], [10.83, 6.07, 1.81], [8.91, 9.43, 9.96], [10.19, 10.09, 7.69], [1.95, 5.58, 9.77], [8.52, 4.49, 3.28], [4.54, 9.33, 8.86], [7.35, 5.47, 0.35], [6.73, 2.92, 1.45]], "Si": [[10.63, 5.46, 6.13], [9.74, 4.06, 4.32], [0.56, 5.01, 2.64], [2.7, 1.2, 0.01]]}}, "density": {"method": "The volume that VASP's r²SCAN+rVV10 gave after the learned potential's quench.", "known_error": "It was 4% from the measured density (root mean square) in 45 oxide glasses and dense films.", "g_per_cm3": 8.6}, "thermal_conductivity": {"method": "Calculated by the harmonic theory of Allen and Feldman, in r²SCAN+rVV10 without spin, by our plane-wave PAW DFT code. That relaxed the cell's atoms again at its volume, to 0.003 eV/Å, and found its force constants by perturbation theory, at 500 eV and Γ. They were interpolated to 4×4×4 wavevectors, with the long-ranged forces of the Born charges. A mode's diffusivity sums its couplings to the others by the heat flux, and we gave that sum's delta function a Gaussian's standard deviation of 1 meV, which is four spacings of the lower half of the modes. The modes have Bose–Einstein statistics, and the structure is frozen at every temperature. Anharmonicity, the long free paths of sound waves, any electrons' heat and a film's interfaces are left out.", "known_error": "It usually reads low, and it failed its check on films. For about 55 bulk oxide glasses at room temperature, it gave a median 0.8 of the measured value, and 0.65 to 1.1 for eight in ten. About a quarter of those were measured as diffusivities, which we multiplied by our own heat capacities. For 19 oxide and nitride films the median was 0.8 too, but that range was 0.5 to 1.6, and it predicted the changes between one laboratory's films no better than assuming none. In–Zn and In–Ga–Zn oxides read 0.45 to 0.75, and no oxide of Hf or Zr could be checked. Other temperatures are nearly unchecked, and the cold values can be much lower still, as Si₃N₄'s was at 100 K.", "at_300_k_w_per_m_k": 0.723, "along_x_y_and_z_at_300_k_w_per_m_k": [0.756, 0.714, 0.7], "by_temperature_w_per_m_k": {"100 K": 0.37, "150 K": 0.498, "200 K": 0.597, "250 K": 0.67, "300 K": 0.723, "400 K": 0.792, "500 K": 0.83, "600 K": 0.853}}, "dielectric_response": {"method": "Perturbation theory in r²SCAN+rVV10 by our DFT code, on a shifted 2×2×2 mesh, with the ions' part from the harmonic modes at Γ. One soft mode can dominate that part in a cell.", "known_error": "These weren't themselves checked against measurements. In 356 oxide cells both constants were a median 2% above those of a method in VASP, whose static constant erred by about 25% against measured oxides. That one was 1.6 to 1.8 times too high for five of nine films with much La or Zr, and only 0.4 to 0.6 of the four highest measured constants, those of Nb₂O₅, SrTa₂O₆, LaLuO₃ and a bismuth borate.", "electronic_dielectric_constant": 5.34, "static_dielectric_constant": 23.5, "mean_born_charges_e": {"Hf": 4.74, "La": 4.28, "N": -3.16, "O": -2.64, "Si": 3.29}}, "run_times": ["r²SCAN+rVV10 relaxation, perturbation theory with a field and Allen–Feldman sums in our DFT code (103 atoms): 1,347 s on 16 vCPUs (AMD EPYC)."]}